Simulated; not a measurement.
{"formula": "Cr5MnSi2", "space_group": "P-4m2", "property": "magnetic ground state among collinear orders", "method": {"name": "r²SCAN", "program": "dft", "known_error": "On metals of V to Ni other than oxides and halides in our tests, it told rightly whether a magnet has a net moment or is an antiferromagnet in 82 of 96, made strong magnets' net moments 14% too large on average, and gave moments to 13 of 22 that have no magnetic order. Its competing phases and elements may have used any of our builds. Put on one zero, their energies agreed within 0.13 meV per atom in nine of ten, but about one magnetic run in fifty ended in another state."}, "notes": ["The moments are spins alone, and a site's is that within a sphere whose radius is about 0.4 of its atom's shortest bond.", "A label such as Cr1 counts that element's sites, in the structure's order.", "The polarisation is averaged over about 0.1 eV.", "Moments that are too large can reverse the polarisation's sign, as they do in iron.", "r²SCAN puts the magnetic metals Cr, Fe and Co too low in energy beside many of their compounds, so one that has been made can seem unstable, most of all where that element is among its competing phases.", "In our tests r²SCAN made most magnetic metals' net moments too large, a few by over half. A weak moment can be several times too large, and even a large one may not be real."], "caution": "Some of these results are doubtful; see the notes after them.", "values": {"magnetic_order": "ferrimagnetic", "kind_of_order_is_decided_in_this_method": true, "net_moment_μB_per_formula_unit": 0.59, "magnetisation_T": 0.074, "site_moments_μB": {"Cr1": -1.49, "Cr2": [1.2, -1.09], "Mn": 2.0}, "spin_polarisation_at_fermi_level_percent": 8, "list_of_orders": [{"order": "the ground state's order (spins opposed in all of the Cr2–Cr2 pairs at 2.25 Å, all of the Cr1–Mn pairs at 2.26 Å, half of the Cr1–Cr2 pairs at 2.75 Å, none of the Mn–Mn pairs at 4.49 Å and none at 4.51 Å)", "energy_meV_per_magnetic_atom": -3.6}, {"order": "spins opposed in half of the Cr2–Cr2 pairs at 2.25 Å, all of the Cr1–Mn pairs at 2.26 Å, 3/4 of the Cr1–Cr2 pairs at 2.75 Å, none of the Mn–Mn pairs at 4.49 Å and none at 4.51 Å (0.2 to 1.5 μB on Cr)", "energy_meV_per_magnetic_atom": -2.3}, {"order": "spins opposed in half of the Cr2–Cr2 pairs at 2.25 Å, all of the Cr1–Mn pairs at 2.26 Å, 3/4 of the Cr1–Cr2 pairs at 2.75 Å, none of the Mn–Mn pairs at 4.49 Å and none at 4.51 Å (0.2 to 1.4 μB on Cr)", "energy_meV_per_magnetic_atom": -2.3}, {"order": "spins opposed in none of the Cr2–Cr2 pairs at 2.25 Å, all of the Cr1–Mn pairs at 2.26 Å, all of the Cr1–Cr2 pairs at 2.75 Å, none of the Mn–Mn pairs at 4.49 Å and none at 4.51 Å (0.2 to 1.5 μB on Cr)", "energy_meV_per_magnetic_atom": 0}]}, "structure": {"cell": {"a": 4.516, "c": 4.537}, "sites": [["Cr", "1a", 0, 0, 0], ["Cr", "4k", 0.2489, 0.5, 0.2476], ["Mn", "1d", 0, 0, 0.5], ["Si", "2g", 0, 0.5, 0.7473]], "relaxed_in": "r²SCAN", "starting_structure": "a guess, made by putting other elements into another crystal's structure, and relaxing or resizing it with learned potentials"}, "ground_state": {"method": "r²SCAN", "program": "dft", "energy_above_hull_meV_per_atom": 41}, "notes_on_the_results": {"notes": ["By their coarse meshes of k-points, the list's energies can be several meV off.", "Spins are opposed in all of the Cr2–Cr2 pairs at 2.25 Å and in all of the Cr1–Mn pairs at 2.27 Å.", "This is the lowest state found from 30 collinear starts. The list's distances and energies, per Cr or Mn atom, are from rougher runs with fewer k-points, on the structure relaxed from parallel spins. With the two compared states relaxed and with the full k-points, this state lies 6.2 meV per Cr or Mn atom below the state that parallel spins led to. Some spins of a parallel start turned over by themselves, so there is no relaxed parallel state to compare with. The list leaves out further states, from +2.9 up.", "In its magnetic order, a distortion strains the crystal by up to 0.2% and shifts atoms by up to 0.02 Å, which is averaged out in the structure that is given."]}}